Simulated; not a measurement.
{"formula": "K2AgBaBr5", "space_group": "Cmc2_1", "property": "orbital make-up of the electronic states", "method": {"name": "r²SCAN+rVV10, with Löwdin's projections of the states", "program": "our DFT code", "known_error": "In our tests on 61 crystals, our DFT code and VASP agreed within 0.05 eV on a centre and 1 point on a share nine times in ten, but another choice of orbitals often changes a share by 10 to 60% of itself, and typically moves a centre by 0.1 eV, or by 0.3 for an early metal's d and 0.7 for a metal's p."}, "notes": ["Our DFT code projects the states on free atoms' orbitals, made orthogonal by Löwdin's method, and our own script averages over energy, so counts and shares are approximate.", "A shell's centre is the mean energy of the middle 80% of its filled states, over all its element's atoms, and its marks are the means around their 10% and 90% points. Its count includes its share of the bonds, so a formally empty shell has one too.", "Energies are from the valence-band top, and states are counted down to −12 eV, or −17 for K 3p, Ba 5p and Br 4p. A shell may have gaps between its marks, so its centre is a mean and needn't be a level. Weight in a distant band can pull a mark far out, and the centre too.", "The shares of the highest filled and the lowest empty state are means over any states that are degenerate with them. Those within 0.3 eV can differ, since a flatter band nearby can outweigh that state.", "The empty d shell of Ba is projected on for the shares, and not for the counts.", "The d shell of Ba is wide enough to take in part of the neighbours' states, so its weight in the filled states can be too high.", "These states are calculated without spin–orbit coupling, which would split Ba 5p and Br 4p.", "The remaining notes are on the crystal's structure and ground state.", "r²SCAN+rVV10 puts Cu's and Ag's filled d levels too high, so such a compound's gap is typically 1 to 2 eV too narrow, and can close."], "caution": "Some of these results are doubtful; see the notes after them.", "values": {"filled_shells": {"K 3p": {"electrons_per_atom": 6.0, "centre_eV": -12.68, "lower_mark_eV": -12.7, "upper_mark_eV": -12.6}, "Ag 4d": {"electrons_per_atom": 9.9, "centre_eV": -2.06, "lower_mark_eV": -3.3, "upper_mark_eV": -0.5}, "Ba 5p": {"electrons_per_atom": 6.0, "centre_eV": -11.89, "lower_mark_eV": -12.7, "upper_mark_eV": -11.7}, "Br 4p": {"electrons_per_atom": 5.7, "centre_eV": -1.86, "lower_mark_eV": -3.0, "upper_mark_eV": -0.7}}, "shares_within_0.3_eV_of_the_valence_band_top_percent": {"Br 4p": 62, "Ag 4d": 36, "Ba 5d": 1, "the rest": 2}, "shares_within_0.3_eV_of_the_conduction_band_bottom_percent": {"Br 4p": 10, "Ba 5d": 2, "Ag 4d": 1, "the rest": 88}, "shares_of_the_highest_filled_state_percent": {"Br 4p": 64, "Ag 4d": 34, "the rest": 1}, "shares_of_the_lowest_empty_state_percent": {"Br 4p": 7, "Ba 5d": 1, "the rest": 91}}, "structure": {"cell": {"a": 4.609, "b": 19.232, "c": 13.56}, "sites": [["K", "4a", 0, 0.1108, 0], ["K", "4a", 0, 0.1182, 0.3745], ["Ag", "4a", 0, 0.4841, 0.2251], ["Ba", "4a", 0, 0.2016, 0.6808], ["Br", "4a", 0, 0.04, 0.6328], ["Br", "4a", 0, 0.2947, 1.0182], ["Br", "4a", 0, 0.3056, 0.3414], ["Br", "4a", 0, 0.366, 0.6834], ["Br", "4a", 0, 0.5005, 0.9167]], "relaxed_in": "r²SCAN+rVV10", "starting_structure": "a calculated one from the Alexandria database"}, "ground_state": {"method": "r²SCAN+rVV10", "program": "our DFT code", "energy_above_hull_meV_per_atom": 50, "magnetic_order": "none"}, "notes_on_the_results": {"notes": ["The highest energy at which K 3p holds most of the states is −12.52 eV, and the next band begins 0.40 eV above that. The highest energy at which Ba 5p holds most of the states is −11.67 eV, and the next band begins 7.80 eV above that.", "The rest of the states lies in shells that aren't named, such as most elements' outer s, or in no orbital, as between the atoms. At the conduction-band bottom it is so large that the named shells are a poor description. Most metals' empty p shells aren't projected on, so their neighbours' counts and shares take in part of that weight.", "The remaining notes are on the crystal's structure and ground state.", "The crystal's relaxation moved far from the starting structure."]}, "run_times": {"this_property": ["Our DFT code, r²SCAN+rVV10 single point with density of states, 2 runs (18 atoms, 108 k-points, 676-point k-mesh for the density of states): 4.4 to 5.9 min each on 16 vCPUs (Intel Xeon).", "Of these, the runs added for the analysis of the shells (methods run: r²SCAN+rVV10) used 95 vCPU-minutes.", "Of these, the runs added for the analysis of the band edges (methods run: r²SCAN+rVV10) used 70 vCPU-minutes.", "A calculation may also rest on runs that weren't added for it."]}}